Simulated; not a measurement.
{"material": "Bi on AlGaAs₂(110)", "family": "semiconductors under one contact", "design": {"semiconductor": "AlGaAs2", "face": "(110)", "contact": "Bi"}, "name": "Bi on AlGaAs₂(110)", "semiconductor": "AlGaAs2", "semiconductor_face": "(110)", "contact": "Bi", "contact_structure": "arsenic type", "contact_space_group": "R-3m", "spin": "none, so any magnetic order is left out", "terminating_element": null, "segregated_element": null, "method": "Periodic cells of alternating semiconductor and contact, each with two interfaces and its own orientation of the contact, which takes the strain. The learned potential PET-MAD chose each cell's endings and arrangement. Our DFT code then relaxed all but the semiconductor's middle in r²SCAN (PAW, 480 eV). A barrier joins r²SCAN's Fermi level to the bulk's HSE06 band edges through the electrostatic potential in that middle, with spin–orbit coupling in the valence edge. It and the interface energy are means of the cell's two interfaces. The interface energy is against the bulk semiconductor and the strained contact, whose strain energy is the learned potential's, at the chemical potentials given, which are in the middle of any range that is left free, and against the pure element for any added atoms. That with no reservoir has each cell at the potentials that favour it least, of those that the two crystals allow with the difference between the two mixed elements held as given. A relaxation has settled once its forces are under 0.12 eV/Å and the next step promises under 0.03 eV, or once they are under 0.35 eV/Å and two steps have gained under 0.03 eV.", "check_against_measurements": {"summary": "The calculated electron barriers were compared with 84 published values, for cleanly laid metals and a few silicides on 16 semiconductors, and their difference between two semiconductors under one contact was 0.42 eV off (root mean square), or 0.38 eV without two partly finished cases. Diamond, SiC, GaN and ZnO were then set aside, as their barriers had been 0.6 to 1.2 eV off in separate checks of changing the contact, and on the other eleven it was 0.30 eV off, against 0.58 eV for predicting none, with barriers that were 0.16 eV too low on average, and nearly 0.4 eV on ZnS, ZnTe and CdTe. The difference between two contacts on one III–V crystal was worse than predicting none, and so was that between two nitrides or other such compounds on Si or Ge. On Ge, counting a later comparison, six of the seven contacts that were calculated under 0.35 eV measure 0.49 to 0.60. The ordered alloys, InAs, GaSb, AlSb, AlP, BP, BAs, BeTe, CdSe, the polar faces of CdS, compound contacts on any of these but Si and Ge, hole barriers, interface energies and the effect of changing the face are unchecked.", "properties": {"electron barrier": {"bar": "missed, with an error in a change of 0.42 eV, against a bar of 0.40 and 1.50 for predicting no change, once two partly finished cases are counted", "least_change_taken_as_resolved": "0.45 eV"}}, "failed": {"a barrier's change between two contacts on one III–V crystal": "an error in a change of 0.22 eV, against a bar of 0.40 and 0.17 for predicting no change", "a barrier's change between two nitrides or other such compounds on Si or Ge": "an error in a change of 0.36 eV, against a bar of 0.40 and 0.26 for predicting no change"}}, "notes": ["arsenic's chemical potential is against its layers as r²SCAN relaxed them, which lie much further apart than in grey arsenic", "every interface is clean and at 0 K; the search lets the outer 3 to 4 Å of each crystal mix, which for a reactive metal can take up most or all of the contact, as that may be only 11 Å thick", "the search is short and can miss the lowest arrangement, and the barriers have no image lowering or band bending", "the k-mesh is shifted to leave out the zone's centre, so states at a band's very edge aren't sampled; a negative barrier means that the Fermi level lies in the band, and its size is rough", "VASP supplied the band edges' small steps from the k-mesh to the true extrema, and the spin–orbit shift", "the two mixed elements' chemical potentials differ as the energies of formation of AlAs and GaAs do, or as nearly as the contact allows", "AlGaAs₂ is an ordered crystal, which stands for the alloy with equal parts", "a parent compound's calculated gap is 0.2 to 0.4 eV too narrow, so this crystal's is probably narrower than the real alloy's"], "electron_barrier_eV": 0.99, "hole_barrier_eV": 0.75, "hse06_band_gap_eV": 1.74, "interface_energy_J_per_m2": 0.63, "interface_energy_with_no_reservoir_J_per_m2": 0.63, "values_are": "means over the cells", "cells_without_a_result": 0, "barrier_standard_error_eV": 0.08, "barrier_standard_error_is": "from the 0.14 eV by which such a contact's cells usually scatter", "chemical_potentials_against_the_elements_eV": {"Al": -0.79, "Ga": -0.45, "As": -0.45, "Bi": 0.0}, "cells": [{"contact_face": "(10-11)", "contact_strains_percent": [0.6, -4.2], "area_angstrom2": 113.8, "formula": "Al35As75Bi42Ga40", "electron_barrier_eV": 1.11, "hole_barrier_eV": 0.62, "interface_energy_J_per_m2": 0.62, "k_mesh": [4, 2, 1], "largest_force_eV_per_angstrom": 0.04, "relaxation_settled": true, "thickest_mixed_layer_angstrom": 0.0, "contact_atoms": 42, "contact_atoms_over_3.6_angstrom_from_the_semiconductors": 24, "structure_from_the_learned_potential": {"lattice_angstrom": [[-8.029, 5.667, 0.0], [-4.015, -11.333, 0.0], [-3.694, 0.973, 45.413]], "species": ["Bi", "Bi", "Bi", "Bi", "Bi", "Bi", "Bi", "Bi", "As", "Ga", "As", "Ga", "Ga", "As", "As", "Ga", "Ga", "As", "Al", "As", "Al", "Al", "Al", "Al", "As", "As", "As", "As", "As", "As", "As", "As", "As", "Ga", "Ga", "Ga", "Ga", "Ga", "Al", "Al", "Al", "Al", "Al", "As", "As", "As", "As", "As", "Ga", "As", "Ga", "As", "Ga", "As", "Ga", "As", "Ga", "As", "Al", "Al", "Al", "Al", "Al", "As", "As", "As", "As", "As", "Ga", "As", "Ga", "As", "Ga", "As", "Ga", "As", "Ga", "As", "Al", "Al", "Al", "Al", "Al", "As", "As", "As", "As", "As", "Ga", "As", "Ga", "As", "Ga", "As", "Ga", "As", "Ga", "As", "Al", "Al", "Al", "Al", "Al", "As", "As", "As", "As", "As", "Ga", "As", "Ga", "As", "Ga", "As", "Ga", "As", "Ga", "As", "As", "As", "As", "As", "As", "Al", "Al", "Al", "Al", "Al", "Ga", "Ga", "Ga", "Ga", "Ga", "As", "As", "As", "As", "As", "As", "As", "As", "As", "As", "Al", "Al", "Al", "Al", "Al", "Ga", "As", "As", "As", "Ga", "Ga", "As", "Ga", "As", "Ga", "Bi", "Bi", "Bi", "Bi", "Bi", "Bi", "Bi", "Bi", "Bi", "Bi", "Bi", "Bi", "Bi", "Bi", "Bi", "Bi", "Bi", "Bi", "Bi", "Bi", "Bi", "Bi", "Bi", "Bi", "Bi", "Bi", "Bi", "Bi", "Bi", "Bi", "Bi", "Bi", "Bi", "Bi"], "cartesian_positions_angstrom": [[-7.839, -6.696, -16.652], [-5.937, 2.475, -16.559], [-2.226, -3.239, -16.584], [-8.119, 4.566, -16.562], [-4.27, -0.995, -16.577], [-5.792, -8.955, -16.503], [-3.007, -7.757, -16.015], [-6.919, -2.301, -15.959], [-10.136, -4.098, -14.118], [-8.037, -5.559, -14.167], [-5.967, -4.213, -14.109], [-3.874, -5.788, -14.145], [-7.806, -0.238, -14.104], [-1.841, -4.405, -14.081], [-5.988, 1.428, -13.985], [-4.005, -0.011, -14.039], [-8.023, 5.662, -14.015], [-2.005, 1.393, -13.942], [-1.963, -2.9, -12.105], [-8.058, -6.995, -12.119], [-6.008, 2.883, -12.026], [-5.998, -2.889, -12.028], [-10.071, -2.814, -12.027], [-6.051, -8.418, -12.031], [-3.986, -1.489, -12.081], [-8.029, 4.235, -12.034], [-4.035, -7.042, -12.02], [-8.007, -1.483, -11.996], [-5.999, 1.409, -10.057], [-2.026, 1.44, -10.056], [-1.987, -4.252, -10.05], [-10.049, -4.24, -10.036], [-6.014, -4.258, -10.008], [-3.998, -0.035, -10.067], [-8.037, -5.655, -10.048], [-8.014, -0.01, -10.029], [-8.045, 5.678, -10.035], [-4.005, -5.656, -10.002], [-6.019, 2.824, -8.041], [-2.002, -2.838, -8.038], [-6.032, -8.501, -8.03], [-10.035, -2.833, -8.026], [-6.019, -2.827, -8.021], [-8.035, -7.089, -8.04], [-4.008, -1.426, -8.035], [-8.03, 4.241, -8.035], [-8.026, -1.425, -8.021], [-4.014, -7.101, -8.018], [-8.029, -5.667, -6.022], [-6.022, 1.422, -6.022], [-8.029, 0.0, -6.022], [-10.037, -4.245, -6.022], [-4.015, -5.667, -6.022], [-6.022, -9.911, -6.022], [-4.015, 0.0, -6.022], [-6.022, -4.245, -6.022], [0.0, 0.0, -6.022], [-2.007, -4.245, -6.022], [-6.022, 2.833, -4.015], [-10.037, -2.833, -4.015], [-6.022, -8.5, -4.015], [-6.022, -2.833, -4.015], [-2.007, -2.833, -4.015], [-8.029, -7.089, -4.015], [-8.029, -1.422, -4.015], [-4.015, -7.089, -4.015], [-4.015, -1.422, -4.015], [-8.029, 4.245, -4.015], [-8.029, -5.667, -2.007], [-6.022, 1.422, -2.007], [-8.029, 0.0, -2.007], [-10.037, -4.245, -2.007], [-4.015, -5.667, -2.007], [-6.022, -9.911, -2.007], [-4.015, 0.0, -2.007], [-6.022, -4.245, -2.007], [0.0, 0.0, -2.007], [-2.007, -4.245, -2.007], [-6.022, 2.833, 0.0], [-10.037, -2.833, 0.0], [-6.022, -8.5, 0.0], [-6.022, -2.833, 0.0], [-2.007, -2.833, 0.0], [-8.029, -7.089, 0.0], [-8.029, -1.422, 0.0], [-4.015, -7.089, 0.0], [-4.015, -1.422, 0.0], [-8.029, 4.245, 0.0], [-8.029, -5.667, 2.007], [-6.022, 1.422, 2.007], [-8.029, 0.0, 2.007], [-10.037, -4.245, 2.007], [-4.015, -5.667, 2.007], [-6.022, -9.911, 2.007], [-4.015, 0.0, 2.007], [-6.022, -4.245, 2.007], [0.0, 0.0, 2.007], [-2.007, -4.245, 2.007], [-6.022, 2.833, 4.015], [-10.037, -2.833, 4.015], [-6.022, -8.5, 4.015], [-6.022, -2.833, 4.015], [-2.007, -2.833, 4.015], [-8.029, -7.089, 4.015], [-8.029, -1.422, 4.015], [-4.015, -7.089, 4.015], [-4.015, -1.422, 4.015], [-8.029, 4.245, 4.015], [-8.029, -5.667, 6.022], [-6.022, 1.422, 6.022], [-8.029, 0.0, 6.022], [-10.037, -4.245, 6.022], [-4.015, -5.667, 6.022], [-6.022, -9.911, 6.022], [-4.015, 0.0, 6.022], [-6.022, -4.245, 6.022], [0.0, 0.0, 6.022], [-2.007, -4.245, 6.022], [-4.017, -1.426, 8.034], [-8.03, -7.094, 8.033], [-4.019, -7.092, 8.035], [-8.032, -1.426, 8.034], [-8.034, 4.24, 8.032], [-6.025, 2.832, 8.027], [-10.041, -2.834, 8.024], [-2.011, -2.836, 8.028], [-6.025, -8.504, 8.03], [-6.025, -2.837, 8.03], [-4.019, -0.001, 10.038], [-8.033, -5.67, 10.036], [-4.02, -5.668, 10.04], [-8.031, -0.003, 10.039], [-8.033, 5.662, 10.036], [-2.011, -4.25, 10.039], [-10.041, -4.25, 10.03], [-6.026, 1.419, 10.037], [-2.009, 1.418, 10.045], [-6.026, -4.247, 10.046], [-4.021, -1.428, 12.048], [-8.038, -7.103, 12.042], [-4.021, -7.095, 12.051], [-8.037, -1.434, 12.046], [-8.036, 4.234, 12.046], [-2.015, -2.817, 12.028], [-10.045, -2.824, 12.021], [-6.031, 2.836, 12.036], [-6.028, -8.484, 12.038], [-6.028, -2.82, 12.043], [-4.025, -0.032, 14.061], [-10.044, -4.265, 13.991], [-2.008, -4.258, 14.005], [-6.033, 1.402, 14.018], [-4.01, -5.706, 14.071], [-8.043, -5.703, 14.047], [-2.011, 1.407, 14.022], [-8.03, 5.629, 14.057], [-6.026, -4.272, 14.022], [-8.036, -0.042, 14.06], [-4.019, -1.047, 16.625], [-10.041, -3.289, 16.592], [-4.002, -6.721, 16.644], [-2.01, -3.263, 16.593], [-8.043, -6.706, 16.618], [-6.038, 2.42, 16.612], [-6.03, -8.92, 16.601], [-8.044, 4.635, 16.634], [-6.034, -3.249, 16.593], [-8.058, -1.047, 16.635], [-6.182, -6.379, 20.04], [-10.18, -3.558, 20.113], [-6.173, 3.012, 20.126], [-6.199, -1.715, 20.136], [-2.172, 0.22, 19.997], [-10.223, 1.147, 20.103], [-8.854, -1.304, 21.651], [-4.831, -4.156, 21.647], [-4.849, -8.851, 21.563], [-8.865, 3.436, 21.586], [-8.81, -6.044, 21.603], [-4.776, 0.563, 21.593], [-7.636, -8.238, 24.109], [-11.662, -5.356, 24.06], [-7.698, 1.194, 24.065], [-7.705, -3.555, 24.162], [-3.562, -1.678, 24.089], [-3.669, -6.401, 24.22], [-10.34, -3.19, 25.744], [-6.349, -5.991, 25.739], [-2.248, 0.609, 25.641], [-2.248, -4.114, 25.69], [-6.323, 3.49, 25.52], [-6.262, -1.257, 25.537]]}, "structure_relaxed_in_r2scan": {"lattice_angstrom": [[-8.029, 5.667, 0.0], [-4.015, -11.333, 0.0], [-3.842, 0.913, 45.374]], "species": ["Bi", "Bi", "Bi", "Bi", "Bi", "Bi", "Bi", "Bi", "As", "Ga", "As", "Ga", "Ga", "As", "As", "Ga", "Ga", "As", "Al", "As", "Al", "Al", "Al", "Al", "As", "As", "As", "As", "As", "As", "As", "As", "As", "Ga", "Ga", "Ga", "Ga", "Ga", "Al", "Al", "Al", "Al", "Al", "As", "As", "As", "As", "As", "Ga", "As", "Ga", "As", "Ga", "As", "Ga", "As", "Ga", "As", "Al", "Al", "Al", "Al", "Al", "As", "As", "As", "As", "As", "Ga", "As", "Ga", "As", "Ga", "As", "Ga", "As", "Ga", "As", "Al", "Al", "Al", "Al", "Al", "As", "As", "As", "As", "As", "Ga", "As", "Ga", "As", "Ga", "As", "Ga", "As", "Ga", "As", "Al", "Al", "Al", "Al", "Al", "As", "As", "As", "As", "As", "Ga", "As", "Ga", "As", "Ga", "As", "Ga", "As", "Ga", "As", "As", "As", "As", "As", "As", "Al", "Al", "Al", "Al", "Al", "Ga", "Ga", "Ga", "Ga", "Ga", "As", "As", "As", "As", "As", "As", "As", "As", "As", "As", "Al", "Al", "Al", "Al", "Al", "Ga", "As", "As", "As", "Ga", "Ga", "As", "Ga", "As", "Ga", "Bi", "Bi", "Bi", "Bi", "Bi", "Bi", "Bi", "Bi", "Bi", "Bi", "Bi", "Bi", "Bi", "Bi", "Bi", "Bi", "Bi", "Bi", "Bi", "Bi", "Bi", "Bi", "Bi", "Bi", "Bi", "Bi", "Bi", "Bi", "Bi", "Bi", "Bi", "Bi", "Bi", "Bi"], "cartesian_positions_angstrom": [[-7.855, -6.707, -16.666], [-5.956, 2.46, -16.534], [-2.222, -3.271, -16.579], [-8.148, 4.573, -16.578], [-4.283, -1.024, -16.606], [-5.793, -8.977, -16.486], [-2.984, -7.792, -15.997], [-6.957, -2.33, -15.958], [-10.145, -4.114, -14.11], [-8.046, -5.574, -14.17], [-5.985, -4.217, -14.11], [-3.874, -5.8, -14.147], [-7.818, -0.242, -14.116], [-1.851, -4.404, -14.062], [-5.997, 1.421, -13.974], [-4.012, -0.024, -14.062], [-8.035, 5.641, -14.023], [-2.01, 1.384, -13.929], [-1.966, -2.886, -12.096], [-8.065, -6.994, -12.111], [-6.014, 2.882, -12.019], [-5.999, -2.882, -12.036], [-10.073, -2.81, -12.03], [-6.055, -8.418, -12.029], [-3.988, -1.475, -12.075], [-8.03, 4.242, -12.022], [-4.042, -7.036, -12.016], [-8.009, -1.468, -11.994], [-6.0, 1.409, -10.051], [-2.028, 1.443, -10.05], [-1.991, -4.249, -10.047], [-10.054, -4.237, -10.035], [-6.019, -4.252, -10.012], [-3.996, -0.027, -10.067], [-8.039, -5.647, -10.051], [-8.014, -0.003, -10.03], [-8.048, 5.686, -10.034], [-4.008, -5.648, -10.004], [-6.017, 2.828, -8.039], [-2.001, -2.834, -8.036], [-6.031, -8.497, -8.029], [-10.036, -2.829, -8.025], [-6.02, -2.824, -8.022], [-8.035, -7.078, -8.042], [-4.007, -1.419, -8.035], [-8.028, 4.25, -8.034], [-8.027, -1.417, -8.02], [-4.016, -7.091, -8.019], [-8.029, -5.667, -6.022], [-6.022, 1.422, -6.022], [-8.029, 0.0, -6.022], [-10.037, -4.245, -6.022], [-4.015, -5.667, -6.022], [-6.022, -9.911, -6.022], [-4.015, 0.0, -6.022], [-6.022, -4.245, -6.022], [0.0, 0.0, -6.022], [-2.007, -4.245, -6.022], [-6.022, 2.833, -4.015], [-10.037, -2.833, -4.015], [-6.022, -8.5, -4.015], [-6.022, -2.833, -4.015], [-2.007, -2.833, -4.015], [-8.029, -7.089, -4.015], [-8.029, -1.422, -4.015], [-4.015, -7.089, -4.015], [-4.015, -1.422, -4.015], [-8.029, 4.245, -4.015], [-8.029, -5.667, -2.007], [-6.022, 1.422, -2.007], [-8.029, 0.0, -2.007], [-10.037, -4.245, -2.007], [-4.015, -5.667, -2.007], [-6.022, -9.911, -2.007], [-4.015, 0.0, -2.007], [-6.022, -4.245, -2.007], [0.0, 0.0, -2.007], [-2.007, -4.245, -2.007], [-6.022, 2.833, 0.0], [-10.037, -2.833, 0.0], [-6.022, -8.5, 0.0], [-6.022, -2.833, 0.0], [-2.007, -2.833, 0.0], [-8.029, -7.089, 0.0], [-8.029, -1.422, 0.0], [-4.015, -7.089, 0.0], [-4.015, -1.422, 0.0], [-8.029, 4.245, 0.0], [-8.029, -5.667, 2.007], [-6.022, 1.422, 2.007], [-8.029, 0.0, 2.007], [-10.037, -4.245, 2.007], [-4.015, -5.667, 2.007], [-6.022, -9.911, 2.007], [-4.015, 0.0, 2.007], [-6.022, -4.245, 2.007], [0.0, 0.0, 2.007], [-2.007, -4.245, 2.007], [-6.022, 2.833, 4.015], [-10.037, -2.833, 4.015], [-6.022, -8.5, 4.015], [-6.022, -2.833, 4.015], [-2.007, -2.833, 4.015], [-8.029, -7.089, 4.015], [-8.029, -1.422, 4.015], [-4.015, -7.089, 4.015], [-4.015, -1.422, 4.015], [-8.029, 4.245, 4.015], [-8.029, -5.667, 6.022], [-6.022, 1.422, 6.022], [-8.029, 0.0, 6.022], [-10.037, -4.245, 6.022], [-4.015, -5.667, 6.022], [-6.022, -9.911, 6.022], [-4.015, 0.0, 6.022], [-6.022, -4.245, 6.022], [0.0, 0.0, 6.022], [-2.007, -4.245, 6.022], [-4.016, -1.417, 8.035], [-8.03, -7.085, 8.032], [-4.018, -7.084, 8.035], [-8.031, -1.418, 8.033], [-8.032, 4.248, 8.034], [-6.023, 2.835, 8.03], [-10.039, -2.831, 8.028], [-2.009, -2.833, 8.032], [-6.023, -8.501, 8.034], [-6.023, -2.833, 8.034], [-4.019, 0.005, 10.045], [-8.033, -5.662, 10.041], [-4.02, -5.662, 10.047], [-8.032, 0.003, 10.043], [-8.033, 5.669, 10.045], [-2.011, -4.247, 10.042], [-10.042, -4.247, 10.031], [-6.027, 1.422, 10.038], [-2.011, 1.421, 10.049], [-6.027, -4.243, 10.048], [-4.019, -1.419, 12.052], [-8.034, -7.092, 12.042], [-4.019, -7.082, 12.057], [-8.035, -1.423, 12.047], [-8.035, 4.247, 12.053], [-2.013, -2.814, 12.035], [-10.044, -2.816, 12.023], [-6.029, 2.847, 12.036], [-6.024, -8.48, 12.046], [-6.026, -2.817, 12.049], [-4.026, -0.038, 14.084], [-10.044, -4.275, 13.975], [-2.012, -4.269, 14.002], [-6.033, 1.391, 13.998], [-4.019, -5.706, 14.097], [-8.043, -5.712, 14.071], [-2.014, 1.398, 14.022], [-8.032, 5.626, 14.089], [-6.032, -4.275, 14.021], [-8.037, -0.047, 14.08], [-4.036, -1.066, 16.648], [-10.029, -3.271, 16.565], [-4.001, -6.733, 16.665], [-1.995, -3.23, 16.571], [-8.065, -6.724, 16.639], [-6.035, 2.4, 16.587], [-6.032, -8.897, 16.585], [-8.016, 4.625, 16.665], [-6.043, -3.252, 16.592], [-8.049, -1.054, 16.652], [-6.167, -6.378, 19.981], [-10.175, -3.558, 20.064], [-6.164, 3.034, 20.059], [-6.192, -1.706, 20.069], [-2.156, 0.209, 19.93], [-10.222, 1.131, 20.034], [-8.843, -1.324, 21.644], [-4.822, -4.177, 21.633], [-4.839, -8.876, 21.548], [-8.862, 3.407, 21.556], [-8.799, -6.043, 21.595], [-4.773, 0.558, 21.567], [-7.625, -8.225, 24.092], [-11.651, -5.328, 24.019], [-7.698, 1.212, 24.023], [-7.7, -3.538, 24.126], [-3.558, -1.656, 24.074], [-3.687, -6.398, 24.188], [-10.327, -3.187, 25.749], [-6.355, -5.994, 25.747], [-2.232, 0.614, 25.663], [-2.266, -4.127, 25.679], [-6.329, 3.493, 25.512], [-6.258, -1.249, 25.539]]}}, {"contact_face": "(0001)", "contact_strains_percent": [2.3, 0.1], "area_angstrom2": 91.0, "formula": "Al28As52Bi36Ga24", "electron_barrier_eV": 0.89, "hole_barrier_eV": 0.85, "interface_energy_J_per_m2": 0.6, "k_mesh": [4, 2, 1], "largest_force_eV_per_angstrom": 0.07, "relaxation_settled": true, "thickest_mixed_layer_angstrom": 0.0, "contact_atoms": 36, "contact_atoms_over_3.6_angstrom_from_the_semiconductors": 20, "structure_from_the_learned_potential": {"lattice_angstrom": [[-8.029, 0.0, 0.0], [-4.015, -11.333, 0.0], [-3.887, -2.564, 41.841]], "species": ["Bi", "Bi", "Bi", "Bi", "Bi", "Bi", "Bi", "Bi", "Al", "Al", "Al", "Al", "As", "As", "As", "As", "As", "As", "As", "As", "Ga", "Ga", "Ga", "Ga", "Al", "Al", "Al", "Al", "As", "As", "As", "As", "Ga", "As", "Ga", "As", "Ga", "As", "Ga", "As", "Al", "Al", "Al", "Al", "As", "As", "As", "As", "Ga", "As", "Ga", "As", "Ga", "As", "Ga", "As", "Al", "Al", "Al", "Al", "As", "As", "As", "As", "Ga", "As", "Ga", "As", "Ga", "As", "Ga", "As", "Al", "Al", "Al", "Al", "As", "As", "As", "As", "Ga", "As", "Ga", "As", "Ga", "As", "Ga", "As", "As", "As", "As", "As", "Al", "Al", "Al", "Al", "Ga", "Ga", "Ga", "Ga", "As", "As", "As", "As", "As", "As", "As", "As", "Al", "Al", "Al", "Al", "Bi", "Bi", "Bi", "Bi", "Bi", "Bi", "Bi", "Bi", "Bi", "Bi", "Bi", "Bi", "Bi", "Bi", "Bi", "Bi", "Bi", "Bi", "Bi", "Bi", "Bi", "Bi", "Bi", "Bi", "Bi", "Bi", "Bi", "Bi"], "cartesian_positions_angstrom": [[-5.992, -9.543, -14.657], [-6.009, -3.87, -14.651], [-10.062, -9.543, -14.649], [-2.014, -3.864, -14.653], [-8.03, -6.073, -14.599], [-4.01, -6.098, -14.573], [-4.014, -0.404, -14.58], [-8.027, -0.454, -14.59], [-6.011, -8.525, -12.058], [-10.037, -8.526, -12.054], [-6.017, -2.859, -12.055], [-2.001, -2.858, -12.054], [-8.024, -7.106, -12.012], [-4.009, -1.427, -12.005], [-4.009, -7.093, -11.982], [-8.023, -1.44, -11.986], [-6.015, -9.917, -10.047], [-6.018, -4.25, -10.045], [-10.036, -9.918, -10.044], [-2.004, -4.251, -10.045], [-8.026, -5.657, -10.031], [-4.011, 0.02, -10.023], [-8.026, 0.007, -10.013], [-4.012, -5.649, -10.008], [-6.023, -8.503, -8.033], [-6.021, -2.836, -8.032], [-10.034, -8.503, -8.032], [-2.006, -2.836, -8.032], [-8.028, -7.093, -8.035], [-4.013, -1.428, -8.036], [-4.014, -7.099, -8.027], [-8.028, -1.43, -8.024], [-8.029, -5.667, -6.022], [-10.037, -9.911, -6.022], [-4.015, -5.667, -6.022], [-6.022, -9.911, -6.022], [-4.015, 0.0, -6.022], [-6.022, -4.245, -6.022], [0.0, 0.0, -6.022], [-2.007, -4.245, -6.022], [-10.037, -8.5, -4.015], [-6.022, -8.5, -4.015], [-6.022, -2.833, -4.015], [-2.007, -2.833, -4.015], [-8.029, -7.089, -4.015], [-4.015, -7.089, -4.015], [-4.015, -1.422, -4.015], [-8.029, -1.422, -4.015], [-8.029, -5.667, -2.007], [-10.037, -9.911, -2.007], [-4.015, -5.667, -2.007], [-6.022, -9.911, -2.007], [-4.015, 0.0, -2.007], [-6.022, -4.245, -2.007], [0.0, 0.0, -2.007], [-2.007, -4.245, -2.007], [-10.037, -8.5, 0.0], [-6.022, -8.5, 0.0], [-6.022, -2.833, 0.0], [-2.007, -2.833, 0.0], [-8.029, -7.089, 0.0], [-4.015, -7.089, 0.0], [-4.015, -1.422, 0.0], [-8.029, -1.422, 0.0], [-8.029, -5.667, 2.007], [-10.037, -9.911, 2.007], [-4.015, -5.667, 2.007], [-6.022, -9.911, 2.007], [-4.015, 0.0, 2.007], [-6.022, -4.245, 2.007], [0.0, 0.0, 2.007], [-2.007, -4.245, 2.007], [-10.037, -8.5, 4.015], [-6.022, -8.5, 4.015], [-6.022, -2.833, 4.015], [-2.007, -2.833, 4.015], [-8.029, -7.089, 4.015], [-4.015, -7.089, 4.015], [-4.015, -1.422, 4.015], [-8.029, -1.422, 4.015], [-8.029, -5.667, 6.022], [-10.037, -9.911, 6.022], [-4.015, -5.667, 6.022], [-6.022, -9.911, 6.022], [-4.015, 0.0, 6.022], [-6.022, -4.245, 6.022], [0.0, 0.0, 6.022], [-2.007, -4.245, 6.022], [-8.032, -1.432, 8.024], [-4.017, -7.1, 8.028], [-8.033, -7.095, 8.031], [-4.018, -1.428, 8.038], [-6.027, -8.503, 8.031], [-6.024, -2.838, 8.032], [-2.011, -2.837, 8.032], [-10.037, -8.504, 8.033], [-8.033, 0.009, 10.01], [-4.018, -5.652, 10.012], [-4.019, 0.018, 10.027], [-8.033, -5.665, 10.029], [-6.023, -9.918, 10.044], [-6.026, -4.256, 10.044], [-2.01, -4.255, 10.044], [-10.043, -9.916, 10.049], [-8.036, -1.441, 11.979], [-4.021, -7.095, 11.99], [-4.022, -1.431, 12.008], [-8.035, -7.112, 12.012], [-6.031, -2.86, 12.05], [-2.012, -2.86, 12.051], [-6.023, -8.53, 12.056], [-10.048, -8.528, 12.064], [-8.026, -0.446, 14.576], [-4.018, -0.387, 14.576], [-4.018, -6.088, 14.574], [-8.026, -6.082, 14.601], [-5.99, -9.539, 14.654], [-6.022, -3.867, 14.648], [-2.007, -3.875, 14.644], [-10.066, -9.53, 14.672], [-7.911, -9.775, 18.097], [-3.899, -7.486, 18.084], [-7.907, -5.255, 18.126], [-3.905, -2.957, 18.045], [-7.917, -0.686, 18.126], [-1.264, -2.97, 19.648], [-5.24, -0.71, 19.676], [-5.258, -9.745, 19.671], [-9.278, -7.514, 19.673], [-5.23, -5.214, 19.666], [-2.59, -0.698, 22.165], [-10.625, -9.795, 22.157], [-6.63, -7.486, 22.174], [-2.572, -5.258, 22.195], [-6.64, -2.985, 22.172], [-7.963, -5.234, 23.81], [-3.956, -2.968, 23.71], [-7.974, -0.708, 23.756], [-7.969, -9.762, 23.739], [-3.96, -7.538, 23.725]]}, "structure_relaxed_in_r2scan": {"lattice_angstrom": [[-8.029, 0.0, 0.0], [-4.015, -11.333, 0.0], [-3.933, -2.608, 41.782]], "species": ["Bi", "Bi", "Bi", "Bi", "Bi", "Bi", "Bi", "Bi", "Al", "Al", "Al", "Al", "As", "As", "As", "As", "As", "As", "As", "As", "Ga", "Ga", "Ga", "Ga", "Al", "Al", "Al", "Al", "As", "As", "As", "As", "Ga", "As", "Ga", "As", "Ga", "As", "Ga", "As", "Al", "Al", "Al", "Al", "As", "As", "As", "As", "Ga", "As", "Ga", "As", "Ga", "As", "Ga", "As", "Al", "Al", "Al", "Al", "As", "As", "As", "As", "Ga", "As", "Ga", "As", "Ga", "As", "Ga", "As", "Al", "Al", "Al", "Al", "As", "As", "As", "As", "Ga", "As", "Ga", "As", "Ga", "As", "Ga", "As", "As", "As", "As", "As", "Al", "Al", "Al", "Al", "Ga", "Ga", "Ga", "Ga", "As", "As", "As", "As", "As", "As", "As", "As", "Al", "Al", "Al", "Al", "Bi", "Bi", "Bi", "Bi", "Bi", "Bi", "Bi", "Bi", "Bi", "Bi", "Bi", "Bi", "Bi", "Bi", "Bi", "Bi", "Bi", "Bi", "Bi", "Bi", "Bi", "Bi", "Bi", "Bi", "Bi", "Bi", "Bi", "Bi"], "cartesian_positions_angstrom": [[-5.974, -9.559, -14.674], [-6.028, -3.886, -14.658], [-10.088, -9.548, -14.653], [-2.0, -3.875, -14.659], [-8.034, -6.074, -14.59], [-4.008, -6.057, -14.548], [-4.023, -0.358, -14.579], [-8.022, -0.454, -14.56], [-6.014, -8.533, -12.077], [-10.042, -8.534, -12.065], [-6.02, -2.868, -12.067], [-2.007, -2.864, -12.068], [-8.029, -7.118, -12.006], [-4.015, -1.432, -12.014], [-4.014, -7.105, -11.974], [-8.028, -1.455, -11.962], [-6.02, -9.917, -10.047], [-6.019, -4.252, -10.042], [-10.037, -9.918, -10.04], [-2.009, -4.252, -10.044], [-8.028, -5.66, -10.035], [-4.014, 0.014, -10.032], [-8.029, 0.008, -10.011], [-4.014, -5.655, -10.009], [-6.023, -8.501, -8.037], [-6.022, -2.833, -8.036], [-10.034, -8.5, -8.035], [-2.006, -2.834, -8.037], [-8.028, -7.086, -8.031], [-4.014, -1.421, -8.033], [-4.014, -7.093, -8.021], [-8.029, -1.424, -8.019], [-8.029, -5.667, -6.022], [-10.037, -9.911, -6.022], [-4.015, -5.667, -6.022], [-6.022, -9.911, -6.022], [-4.015, 0.0, -6.022], [-6.022, -4.245, -6.022], [0.0, 0.0, -6.022], [-2.007, -4.245, -6.022], [-10.037, -8.5, -4.015], [-6.022, -8.5, -4.015], [-6.022, -2.833, -4.015], [-2.007, -2.833, -4.015], [-8.029, -7.089, -4.015], [-4.015, -7.089, -4.015], [-4.015, -1.422, -4.015], [-8.029, -1.422, -4.015], [-8.029, -5.667, -2.007], [-10.037, -9.911, -2.007], [-4.015, -5.667, -2.007], [-6.022, -9.911, -2.007], [-4.015, 0.0, -2.007], [-6.022, -4.245, -2.007], [0.0, 0.0, -2.007], [-2.007, -4.245, -2.007], [-10.037, -8.5, 0.0], [-6.022, -8.5, 0.0], [-6.022, -2.833, 0.0], [-2.007, -2.833, 0.0], [-8.029, -7.089, 0.0], [-4.015, -7.089, 0.0], [-4.015, -1.422, 0.0], [-8.029, -1.422, 0.0], [-8.029, -5.667, 2.007], [-10.037, -9.911, 2.007], [-4.015, -5.667, 2.007], [-6.022, -9.911, 2.007], [-4.015, 0.0, 2.007], [-6.022, -4.245, 2.007], [0.0, 0.0, 2.007], [-2.007, -4.245, 2.007], [-10.037, -8.5, 4.015], [-6.022, -8.5, 4.015], [-6.022, -2.833, 4.015], [-2.007, -2.833, 4.015], [-8.029, -7.089, 4.015], [-4.015, -7.089, 4.015], [-4.015, -1.422, 4.015], [-8.029, -1.422, 4.015], [-8.029, -5.667, 6.022], [-10.037, -9.911, 6.022], [-4.015, -5.667, 6.022], [-6.022, -9.911, 6.022], [-4.015, 0.0, 6.022], [-6.022, -4.245, 6.022], [0.0, 0.0, 6.022], [-2.007, -4.245, 6.022], [-8.03, -1.424, 8.02], [-4.015, -7.091, 8.026], [-8.03, -7.086, 8.029], [-4.016, -1.419, 8.036], [-6.025, -8.5, 8.036], [-6.022, -2.834, 8.038], [-2.009, -2.833, 8.036], [-10.035, -8.501, 8.038], [-8.029, 0.01, 10.011], [-4.014, -5.653, 10.018], [-4.015, 0.013, 10.039], [-8.03, -5.659, 10.033], [-6.02, -9.917, 10.043], [-6.021, -4.25, 10.048], [-2.009, -4.25, 10.044], [-10.039, -9.915, 10.05], [-8.03, -1.447, 11.966], [-4.014, -7.099, 11.99], [-4.013, -1.431, 12.024], [-8.029, -7.119, 11.999], [-6.024, -2.859, 12.072], [-2.005, -2.866, 12.072], [-6.016, -8.532, 12.069], [-10.043, -8.533, 12.081], [-8.034, -0.439, 14.561], [-4.002, -0.36, 14.593], [-4.02, -6.038, 14.56], [-8.015, -6.093, 14.59], [-5.977, -9.539, 14.659], [-6.044, -3.87, 14.667], [-1.976, -3.889, 14.662], [-10.073, -9.554, 14.677], [-7.929, -9.775, 18.053], [-3.91, -7.5, 18.036], [-7.924, -5.242, 18.082], [-3.926, -2.95, 17.99], [-7.932, -0.675, 18.105], [-1.279, -2.967, 19.639], [-5.25, -0.713, 19.67], [-5.271, -9.738, 19.675], [-9.29, -7.515, 19.662], [-5.235, -5.217, 19.636], [-2.574, -0.694, 22.136], [-10.616, -9.792, 22.15], [-6.625, -7.482, 22.174], [-2.558, -5.249, 22.19], [-6.632, -2.984, 22.173], [-7.946, -5.239, 23.841], [-3.94, -2.955, 23.712], [-7.959, -0.707, 23.78], [-7.949, -9.776, 23.747], [-3.944, -7.527, 23.745]]}}, {"contact_face": "(01-12)", "contact_strains_percent": [6.9, -4.1], "area_angstrom2": 91.0, "formula": "Al28As60Bi40Ga32", "electron_barrier_eV": 0.96, "hole_barrier_eV": 0.78, "interface_energy_J_per_m2": 0.66, "k_mesh": [4, 2, 1], "largest_force_eV_per_angstrom": 0.087, "relaxation_settled": true, "thickest_mixed_layer_angstrom": 0.0, "contact_atoms": 40, "contact_atoms_over_3.6_angstrom_from_the_semiconductors": 24, "structure_from_the_learned_potential": {"lattice_angstrom": [[4.015, 5.667, 0.0], [-12.044, 5.667, 0.0], [5.0, -4.241, 46.609]], "species": ["Bi", "Bi", "Bi", "Bi", "Bi", "Bi", "Bi", "Bi", "As", "As", "As", "As", "Ga", "Ga", "Ga", "Ga", "Al", "Al", "Al", "Al", "As", "As", "As", "As", "As", "As", "As", "As", "Ga", "Ga", "Ga", "Ga", "Al", "Al", "Al", "Al", "As", "As", "As", "As", "Ga", "As", "Ga", "As", "Ga", "As", "Ga", "As", "Al", "Al", "Al", "Al", "As", "As", "As", "As", "Ga", "As", "Ga", "As", "Ga", "As", "Ga", "As", "Al", "Al", "Al", "Al", "As", "As", "As", "As", "Ga", "As", "Ga", "As", "Ga", "As", "Ga", "As", "Al", "Al", "Al", "Al", "As", "As", "As", "As", "Ga", "As", "Ga", "As", "Ga", "As", "Ga", "As", "As", "As", "As", "As", "Al", "Al", "Al", "Al", "Ga", "Ga", "Ga", "Ga", "As", "As", "As", "As", "As", "As", "As", "As", "Al", "Al", "Al", "Al", "Ga", "Ga", "Ga", "Ga", "As", "As", "As", "As", "Bi", "Bi", "Bi", "Bi", "Bi", "Bi", "Bi", "Bi", "Bi", "Bi", "Bi", "Bi", "Bi", "Bi", "Bi", "Bi", "Bi", "Bi", "Bi", "Bi", "Bi", "Bi", "Bi", "Bi", "Bi", "Bi", "Bi", "Bi", "Bi", "Bi", "Bi", "Bi"], "cartesian_positions_angstrom": [[0.145, 5.158, -16.737], [1.3, 1.306, -17.007], [-4.441, 4.402, -16.636], [-5.893, 8.185, -16.589], [-7.338, 5.484, -16.849], [-1.98, 7.416, -16.737], [3.749, 4.392, -16.464], [-1.526, 2.599, -16.775], [-1.931, 1.513, -14.062], [-10.091, 7.117, -14.132], [-5.951, 7.154, -13.967], [-2.06, 6.958, -14.002], [-8.025, 5.85, -13.993], [-4.081, 5.542, -14.031], [0.085, 5.752, -13.994], [-0.012, -0.027, -13.953], [-1.973, 2.857, -12.044], [-10.045, 8.479, -12.077], [-5.993, 8.573, -11.993], [-2.047, 8.486, -12.066], [-8.009, 4.295, -12.088], [-8.044, 9.875, -11.994], [0.036, 4.256, -12.056], [-4.037, 4.174, -12.019], [-5.999, 7.101, -10.035], [-1.991, 1.436, -10.038], [-10.042, 7.078, -10.055], [-2.021, 7.069, -10.06], [0.018, 5.678, -10.042], [-8.015, 5.69, -10.042], [-8.035, 11.324, -10.01], [-4.023, 5.642, -10.03], [-10.04, 8.491, -8.038], [-6.014, 8.504, -8.021], [-2.002, 2.836, -8.025], [-2.013, 8.486, -8.041], [0.004, 4.249, -8.036], [-8.022, 4.249, -8.044], [-4.019, 4.23, -8.025], [-8.031, 9.898, -8.016], [-8.029, 5.667, -6.022], [-6.022, 7.089, -6.022], [-4.015, 5.667, -6.022], [-2.007, 7.089, -6.022], [4.015, 5.667, -6.022], [-10.037, 7.089, -6.022], [0.0, 5.667, -6.022], [-2.007, 1.422, -6.022], [-6.022, 8.5, -4.015], [-6.022, 2.833, -4.015], [2.007, 2.833, -4.015], [-2.007, 2.833, -4.015], [-8.029, 4.245, -4.015], [-4.015, 4.245, -4.015], [-8.029, 9.911, -4.015], [0.0, 4.245, -4.015], [-8.029, 5.667, -2.007], [-6.022, 7.089, -2.007], [-4.015, 5.667, -2.007], [-2.007, 7.089, -2.007], [4.015, 5.667, -2.007], [-10.037, 7.089, -2.007], [0.0, 5.667, -2.007], [-2.007, 1.422, -2.007], [-6.022, 8.5, 0.0], [-6.022, 2.833, 0.0], [-10.037, 8.5, 0.0], [-2.007, 2.833, 0.0], [-8.029, 4.245, 0.0], [-4.015, 4.245, 0.0], [-8.029, 9.911, 0.0], [0.0, 4.245, 0.0], [-8.029, 5.667, 2.007], [-6.022, 7.089, 2.007], [-4.015, 5.667, 2.007], [-2.007, 7.089, 2.007], [4.015, 5.667, 2.007], [-10.037, 7.089, 2.007], [0.0, 5.667, 2.007], [-2.007, 1.422, 2.007], [-6.022, 8.5, 4.015], [-6.022, 2.833, 4.015], [-10.037, 8.5, 4.015], [-2.007, 2.833, 4.015], [-8.029, 4.245, 4.015], [-4.015, 4.245, 4.015], [-8.029, 9.911, 4.015], [0.0, 4.245, 4.015], [-8.029, 5.667, 6.022], [-6.022, 7.089, 6.022], [-4.015, 5.667, 6.022], [-2.007, 7.089, 6.022], [4.015, 5.667, 6.022], [-10.037, 7.089, 6.022], [0.0, 5.667, 6.022], [-2.007, 1.422, 6.022], [-4.011, 4.248, 8.043], [-8.035, 4.23, 8.015], [-0.009, 4.229, 8.026], [-8.03, 9.917, 8.04], [-6.031, 8.492, 8.037], [-2.017, 2.818, 8.042], [-2.002, 8.504, 8.018], [-10.035, 8.504, 8.024], [-4.01, 5.686, 10.044], [-8.043, 5.656, 10.007], [-0.014, 5.64, 10.033], [-8.018, 11.344, 10.048], [-6.036, 7.077, 10.056], [-1.993, 7.096, 10.027], [-2.027, 1.401, 10.062], [-10.026, 7.102, 10.036], [-4.006, 4.288, 12.09], [-8.057, 4.204, 11.989], [-0.033, 4.172, 12.022], [-8.005, 9.927, 12.066], [-2.057, 2.815, 12.07], [-1.99, 8.57, 11.981], [-6.045, 8.48, 12.076], [-10.012, 8.525, 12.038], [-4.021, 5.832, 14.0], [-8.056, 5.64, 13.94], [-0.076, 5.54, 14.03], [0.075, 0.094, 14.004], [-6.085, 7.105, 14.128], [-1.953, 7.144, 13.949], [-2.073, 1.291, 14.017], [-9.97, 7.183, 14.058], [-1.898, 8.173, 16.55], [-6.751, 6.956, 16.98], [-0.445, 4.404, 16.644], [4.151, 5.177, 16.76], [-2.002, 1.753, 16.748], [2.486, 2.609, 16.764], [-8.318, 4.377, 16.441], [-3.349, 5.473, 16.842], [-5.307, 2.745, 20.042], [-6.257, 7.088, 20.164], [0.737, -0.069, 20.093], [-0.246, 4.246, 20.104], [-4.72, 9.685, 20.071], [2.232, 2.536, 20.07], [1.28, 6.838, 20.166], [-3.782, 5.348, 20.041], [-3.312, 5.612, 23.337], [-8.345, 4.196, 23.235], [2.722, 2.792, 23.336], [-2.282, 1.374, 23.285], [-6.772, 6.801, 23.343], [4.29, 5.402, 23.321], [-0.74, 3.994, 23.329], [-1.762, 8.228, 23.204], [-1.258, 8.504, 26.425], [-6.309, 7.009, 26.515], [4.779, 5.664, 26.508], [-0.281, 4.181, 26.548], [-4.793, 9.604, 26.529], [2.278, 2.6, 26.483], [1.231, 6.788, 26.572], [-3.729, 5.43, 26.485]]}, "structure_relaxed_in_r2scan": {"lattice_angstrom": [[4.015, 5.667, 0.0], [-12.044, 5.667, 0.0], [5.067, -4.243, 46.792]], "species": ["Bi", "Bi", "Bi", "Bi", "Bi", "Bi", "Bi", "Bi", "As", "As", "As", "As", "Ga", "Ga", "Ga", "Ga", "Al", "Al", "Al", "Al", "As", "As", "As", "As", "As", "As", "As", "As", "Ga", "Ga", "Ga", "Ga", "Al", "Al", "Al", "Al", "As", "As", "As", "As", "Ga", "As", "Ga", "As", "Ga", "As", "Ga", "As", "Al", "Al", "Al", "Al", "As", "As", "As", "As", "Ga", "As", "Ga", "As", "Ga", "As", "Ga", "As", "Al", "Al", "Al", "Al", "As", "As", "As", "As", "Ga", "As", "Ga", "As", "Ga", "As", "Ga", "As", "Al", "Al", "Al", "Al", "As", "As", "As", "As", "Ga", "As", "Ga", "As", "Ga", "As", "Ga", "As", "As", "As", "As", "As", "Al", "Al", "Al", "Al", "Ga", "Ga", "Ga", "Ga", "As", "As", "As", "As", "As", "As", "As", "As", "Al", "Al", "Al", "Al", "Ga", "Ga", "Ga", "Ga", "As", "As", "As", "As", "Bi", "Bi", "Bi", "Bi", "Bi", "Bi", "Bi", "Bi", "Bi", "Bi", "Bi", "Bi", "Bi", "Bi", "Bi", "Bi", "Bi", "Bi", "Bi", "Bi", "Bi", "Bi", "Bi", "Bi", "Bi", "Bi", "Bi", "Bi", "Bi", "Bi", "Bi", "Bi"], "cartesian_positions_angstrom": [[0.071, 5.127, -16.742], [1.34, 1.438, -17.002], [-4.502, 4.453, -16.634], [-5.846, 8.195, -16.542], [-7.384, 5.48, -16.819], [-2.049, 7.41, -16.673], [3.832, 4.452, -16.568], [-1.556, 2.483, -16.771], [-1.925, 1.493, -14.039], [-10.098, 7.102, -14.089], [-5.942, 7.164, -13.924], [-2.062, 6.921, -13.952], [-8.018, 5.861, -14.014], [-4.098, 5.526, -14.023], [0.086, 5.728, -14.025], [-0.002, -0.059, -13.985], [-1.962, 2.875, -12.046], [-10.035, 8.469, -12.058], [-5.98, 8.586, -11.967], [-2.057, 8.49, -12.06], [-8.001, 4.316, -12.081], [-8.044, 9.875, -11.988], [0.052, 4.261, -12.046], [-4.039, 4.169, -11.999], [-5.994, 7.102, -10.019], [-1.988, 1.441, -10.046], [-10.04, 7.076, -10.039], [-2.02, 7.066, -10.057], [0.021, 5.684, -10.052], [-8.012, 5.696, -10.044], [-8.038, 11.33, -10.019], [-4.021, 5.642, -10.03], [-10.04, 8.498, -8.035], [-6.013, 8.51, -8.018], [-2.001, 2.838, -8.03], [-2.014, 8.487, -8.043], [0.005, 4.26, -8.037], [-8.02, 4.257, -8.038], [-4.019, 4.234, -8.02], [-8.03, 9.909, -8.018], [-8.029, 5.667, -6.022], [-6.022, 7.089, -6.022], [-4.015, 5.667, -6.022], [-2.007, 7.089, -6.022], [4.015, 5.667, -6.022], [-10.037, 7.089, -6.022], [0.0, 5.667, -6.022], [-2.007, 1.422, -6.022], [-6.022, 8.5, -4.015], [-6.022, 2.833, -4.015], [2.007, 2.833, -4.015], [-2.007, 2.833, -4.015], [-8.029, 4.245, -4.015], [-4.015, 4.245, -4.015], [-8.029, 9.911, -4.015], [0.0, 4.245, -4.015], [-8.029, 5.667, -2.007], [-6.022, 7.089, -2.007], [-4.015, 5.667, -2.007], [-2.007, 7.089, -2.007], [4.015, 5.667, -2.007], [-10.037, 7.089, -2.007], [0.0, 5.667, -2.007], [-2.007, 1.422, -2.007], [-6.022, 8.5, 0.0], [-6.022, 2.833, 0.0], [-10.037, 8.5, 0.0], [-2.007, 2.833, 0.0], [-8.029, 4.245, 0.0], [-4.015, 4.245, 0.0], [-8.029, 9.911, 0.0], [0.0, 4.245, 0.0], [-8.029, 5.667, 2.007], [-6.022, 7.089, 2.007], [-4.015, 5.667, 2.007], [-2.007, 7.089, 2.007], [4.015, 5.667, 2.007], [-10.037, 7.089, 2.007], [0.0, 5.667, 2.007], [-2.007, 1.422, 2.007], [-6.022, 8.5, 4.015], [-6.022, 2.833, 4.015], [-10.037, 8.5, 4.015], [-2.007, 2.833, 4.015], [-8.029, 4.245, 4.015], [-4.015, 4.245, 4.015], [-8.029, 9.911, 4.015], [0.0, 4.245, 4.015], [-8.029, 5.667, 6.022], [-6.022, 7.089, 6.022], [-4.015, 5.667, 6.022], [-2.007, 7.089, 6.022], [4.015, 5.667, 6.022], [-10.037, 7.089, 6.022], [0.0, 5.667, 6.022], [-2.007, 1.422, 6.022], [-4.008, 4.255, 8.033], [-8.033, 4.24, 8.009], [-0.007, 4.234, 8.014], [-8.027, 9.928, 8.036], [-6.029, 8.5, 8.029], [-2.016, 2.82, 8.04], [-2.001, 8.511, 8.011], [-10.033, 8.508, 8.022], [-4.002, 5.694, 10.033], [-8.044, 5.665, 10.0], [-0.012, 5.643, 10.019], [-8.011, 11.354, 10.048], [-6.031, 7.073, 10.026], [-1.985, 7.098, 10.005], [-2.024, 1.398, 10.053], [-10.021, 7.11, 10.03], [-3.994, 4.308, 12.062], [-8.051, 4.205, 11.958], [-0.03, 4.17, 11.98], [-7.982, 9.929, 12.044], [-2.059, 2.822, 12.055], [-1.975, 8.587, 11.944], [-6.026, 8.47, 12.037], [-9.999, 8.547, 12.022], [-4.01, 5.85, 13.99], [-8.047, 5.613, 13.938], [-0.091, 5.508, 14.014], [0.089, 0.087, 14.006], [-6.088, 7.094, 14.056], [-1.936, 7.151, 13.884], [-2.075, 1.255, 13.954], [-9.958, 7.171, 14.009], [-1.857, 8.179, 16.478], [-6.718, 7.069, 16.951], [-0.486, 4.462, 16.602], [4.088, 5.164, 16.755], [-2.056, 1.756, 16.667], [2.463, 2.508, 16.745], [-8.242, 4.427, 16.496], [-3.376, 5.462, 16.779], [-5.358, 2.694, 20.075], [-6.275, 7.094, 20.171], [0.734, -0.09, 20.159], [-0.262, 4.2, 20.181], [-4.712, 9.711, 20.107], [2.244, 2.544, 20.128], [1.264, 6.832, 20.216], [-3.826, 5.334, 20.058], [-3.331, 5.582, 23.349], [-8.354, 4.176, 23.296], [2.7, 2.792, 23.412], [-2.315, 1.364, 23.34], [-6.776, 6.826, 23.418], [4.292, 5.434, 23.38], [-0.724, 4.013, 23.372], [-1.748, 8.249, 23.228], [-1.268, 8.487, 26.522], [-6.34, 6.995, 26.555], [4.792, 5.664, 26.575], [-0.298, 4.146, 26.642], [-4.795, 9.617, 26.576], [2.299, 2.626, 26.579], [1.199, 6.777, 26.673], [-3.722, 5.458, 26.499]]}}], "run_times": ["structure search with the learned potential PET-MAD, 3 runs (140 to 192 atoms): 680 to 907 s each on 16 vCPUs (AMD EPYC).", "r²SCAN relaxation in our DFT code (192 atoms): 134 s on 60 vCPUs (AMD EPYC).", "r²SCAN single point in our DFT code (192 atoms): 810 s on 60 vCPUs (Intel Xeon).", "r²SCAN relaxation in our DFT code, 2 runs (140 to 160 atoms): 143 to 536 s each on 16 vCPUs (AMD EPYC).", "r²SCAN single point in our DFT code (140 atoms): 178 s on 16 vCPUs (Intel Xeon).", "r²SCAN single point in our DFT code (160 atoms): 131 s on 60 vCPUs (Intel Xeon)."]}